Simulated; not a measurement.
{"formula": "Li2PrDyO2Se2", "space_group": "P4mm", "property": "refractive index and optical absorption", "method": {"name": "r²SCAN by independent particles, moved to HSE06's gap, without excitons, local fields, phonons or spin–orbit coupling", "program": "our DFT code", "known_error": "We have no test with 4f electrons held in the core, and in our tests on 54 other crystals with direct gaps over 1.2 eV, it missed the refractive index measured below the gap by 3% on average."}, "notes": ["The 4f electrons of Pr and Dy are held in the core, so every transition from or to them is missing, and the real crystal can absorb light below these onsets.", "The onsets share the error of HSE06's gap. In our tests on six semiconductors with 4f electrons in the core, HSE06's gap was narrower than the measured one, mostly an edge of absorption, by 0.35 eV on average and by up to 0.6.", "The remaining notes are on the crystal's structure and ground state.", "Pr and Dy are calculated as trivalent, with their 4f electrons held in the core, so those moments and levels are left out. Their PAW files are pslibrary's, regenerated with an added f projector that was set by agreement with VASP.", "Pr's filled 4f level can really lie above the anions' bands, and narrow the gap greatly.", "The gap in r²SCAN is usually too narrow, unless a real 4f level lies inside it."], "structure": {"cell": {"a": 3.973, "c": 8.991}, "sites": [["Li", "2c", 0.5, 0, 0], ["Pr", "1a", 0, 0, 0.3729], ["Dy", "1b", 0.5, 0.5, 0.6295], ["O", "2c", 0.5, 0, 0.5132], ["Se", "1a", 0, 0, 0.8277], ["Se", "1b", 0.5, 0.5, 0.1787]], "relaxed_in": "r²SCAN", "starting_structure": "a calculated one from the Open Quantum Materials Database"}, "values": {"refractive_index_at_long_wavelengths": 2.25, "electronic_permittivity": 5.06, "refractive_index_at_589_nm": 2.34, "refractive_index_at_589_nm_by_polarisation": {"across c": 2.37, "along c": 2.27}, "birefringence_at_long_wavelengths": 0.09, "birefringence_at_589_nm": 0.104, "abbe_number": 19, "onset_of_direct_absorption_at_1_per_μm_eV": 4.35, "onset_above_band_gap_eV": 0.87, "onset_of_direct_absorption_at_10_per_μm_eV": 4.5, "direct_absorption_at_589_nm_per_μm": 0, "efficiency_of_an_ideal_solar_cell_0.5_μm_thick_by_direct_absorption_percent": 0.3}, "ground_state": {"method": "r²SCAN", "program": "our DFT code", "energy_above_hull_meV_per_atom": 20, "magnetic_order_without_4f_moments": "none"}, "notes_on_the_results": {"notes": ["Every transition is moved up by 0.36 eV, which makes the least direct gap 3.49 eV, as in HSE06. That is also its band gap, to within 0.02 eV.", "The transition across r²SCAN's least direct gap, at Γ, is weak: its Kane energy 2|p|²/m is 0.49 eV, as a mean over polarisations (0.73 across c and 0.00 along c). That is summed over the 2 transitions within about 0.03 eV of the lowest. The first transition at that point whose mean Kane energy is 1 eV or more lies 0.90 eV higher.", "Direct absorption that is under 1 per μm, but can still matter in a thick piece, begins at the least direct gap of 3.49 eV.", "Some polarisation reaches 1 per μm at 4.34 eV, and at 4.54 eV all of them do, a spread of 0.19 eV. By axis, it is first reached at 4.34 eV across c and 4.54 eV along c.", "Up to 10 eV, the mean ε₂, smoothed by 0.1 eV, has peaks of 7.8 at 5.3 eV and 8.7 at 7.5 eV."]}, "run_times": {"this_property": ["Our DFT code, HSE06 single point with band energies (8 atoms, 75 k-points, bands at 6 k-points): 81 s on 16 vCPUs (Intel Xeon).", "Our DFT code, r²SCAN single point with independent-particle optics (8 atoms, 128 k-points, 75 bands, k·p interpolation between the k-points): 71 s on 4 vCPUs (AMD EPYC).", "Our DFT code, r²SCAN single point with independent-particle optics (8 atoms, 128 k-points, 1 k-point for the optics, 25 empty bands): 19 s on 4 vCPUs (AMD EPYC).", "Together these used 28 vCPU-minutes."]}}